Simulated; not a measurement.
{"formula": "BiCuSe2", "space_group": "Pnma", "property": "lattice thermal conductivity", "of": {"temperature_K": 300}, "method": {"name": "the phonons' Boltzmann equation with three-phonon, four-phonon and isotope scattering, and wave-like tunnelling between branches, on forces from r²SCAN+rVV10", "program": "The DFT code, phono3py 4.13 and FourPhonon 1.3, with our own scripts for the force constants", "known_error": "In our test of r²SCAN near 300 K on 7 crystals with such strongly damped phonons, it was typically a factor of 1.4 from the measured value, and mostly too low."}, "notes": ["The crystal is taken as perfectly ordered, and any mixing of its elements on one kind of site, as in a solid solution, would usually lower the conductivity, and greatly if their masses differ widely.", "The conductivity is a mean over directions, for the perfect lattice as it is at 0 K, whether or not that survives to this temperature.", "The force constants were fitted to the forces in 86 randomly displaced supercells, with Born charges found by perturbation theory with r²SCAN.", "The strongest bonds set the cubic forces' share, which says little of a loosely held atom.", "The carriers' medians are weighted by the heat that each mode carries, and that of the free path needn't be the product of the other two. These medians follow whichever modes still carry the heat, so more scattering can raise them.", "The carriers' speed along a direction is only its part that way, and the figures that name no direction are of the mean.", "Branches are counted from the lowest at each wavevector.", "The phonons' mesh has 405 wavevectors, and a listed mode's share of the heat is that of all its equivalent wavevectors together. The modes nearest Γ also stand for the longer waves that the mesh misses, so their shares, and those of the lowest frequencies, depend on the mesh. The four-phonon rates are sampled at random, so the lifetime and share of a mode that is scattered mostly that way can be far off.", "Tunnelling between branches is in the conductivity, and is left out of the shares of the heat and of the medians.", "The grains' walls are taken to scatter every phonon. The values by axis within one grain have the bulk crystal's tunnelling.", "An element's sites are numbered in the order in which the structure lists them.", "Wavevectors q are in the reciprocal axes of the conventional cell.", "The vibrations are calculated without spin–orbit coupling, which can shift them with such heavy atoms.", "The remaining notes are on the crystal's structure and ground state.", "The ground state's band edges weren't searched for again with spin–orbit coupling, so its gap with that may be too wide. The ground state's two gaps alone don't show whether spin–orbit coupling has inverted the bands.", "r²SCAN+rVV10 puts Cu's and Ag's filled d levels too high, so such a compound's gap is typically 0.6 to 1.1 eV too narrow, and can close.", "With spin–orbit coupling a gap in r²SCAN+rVV10 is usually too narrow, unless the bands are inverted, so it needn't be nearer the real one than the gap without."], "caution": "Some of these results are doubtful; see the notes after them.", "structure": {"cell": {"a": 6.484, "b": 4.082, "c": 14.851}, "sites": [["Bi", "4c", 0.2299, 0.25, 0.0572], ["Cu", "4c", 0.2485, 0.25, 0.8289], ["Se", "4c", 0.1347, 0.25, 0.4002], ["Se", "4c", 0.3812, 0.25, 0.6774]], "relaxed_in": "r²SCAN+rVV10", "starting_structure": "a calculated one from the Open Quantum Materials Database"}, "values": {"conductivity_W_per_m_K": 1.5, "conductivity_by_axis_W_per_m_K": {"a": 1.6, "b": 2.2, "c": 0.79}, "isotopically_pure_conductivity_W_per_m_K": 1.5, "conductivity_in_100_nm_grains_W_per_m_K": 1.0, "conductivity_by_axis_within_one_100_nm_grain_W_per_m_K": {"a": 0.96, "b": 1.5, "c": 0.55}, "frequency_below_which_heat_is_carried_in_100_nm_grains_cm-1": {"50%": 30, "90%": 66}, "percent_of_heat_by_the_lowest_three_branches_in_100_nm_grains": 53, "lattice_thermal_diffusivity_mm2_per_s": 0.94, "isochoric_heat_capacity_MJ_per_m3_K": 1.63, "heat_carriers": {"median_free_path_nm": 47, "median_speed_km_per_s": 1.3, "median_lifetime_ps": 30, "percent_of_heat_capacity_that_carries_half_the_heat": 0.65}, "heat_carriers_along_the_best_direction": {"median_speed_km_per_s": 1.1, "median_lifetime_ps": 26, "percent_of_heat_capacity_that_carries_half_the_heat": 0.55}, "heat_carriers_along_the_worst_direction": {"median_speed_km_per_s": 0.95, "median_lifetime_ps": 33, "percent_of_heat_capacity_that_carries_half_the_heat": 0.24}, "frequency_below_which_heat_is_carried_cm-1": {"50%": 24, "90%": 51}, "percent_of_heat_by_frequency_cm-1": {"0 to 10": 8, "10 to 20": 31, "20 to 30": 27, "30 to 40": 16, "40 to 50": 8, "50 to 60": 3, "60 to 70": 2, "70 to 80": 2, "over 80": 4}, "percent_of_heat_by_branch": {"1": 25, "2": 25, "3": 16, "4": 7, "5": 6, "6": 2, "7 to 48": 19}, "modes_that_carry_the_most_heat": [{"branch": 3, "at": "q = (0, 1/15, 0)", "equivalent_wavevectors": 2, "frequency_cm-1": 19, "speed_km_per_s": 3.3, "lifetime_ps": 80, "percent_of_heat": 4.7}, {"branch": 3, "at": "q = (1/9, 0, 0)", "equivalent_wavevectors": 2, "frequency_cm-1": 19, "speed_km_per_s": 3.3, "lifetime_ps": 55, "percent_of_heat": 3.6}, {"branch": 2, "at": "q = (1/9, 1/15, 0)", "equivalent_wavevectors": 4, "frequency_cm-1": 15, "speed_km_per_s": 1.8, "lifetime_ps": 97, "percent_of_heat": 3.4}, {"branch": 1, "at": "q = (0, 1/15, 0)", "equivalent_wavevectors": 2, "frequency_cm-1": 9, "speed_km_per_s": 1.7, "lifetime_ps": 200, "percent_of_heat": 3.2}, {"branch": 2, "at": "q = (0, 1/15, 0)", "equivalent_wavevectors": 2, "frequency_cm-1": 10, "speed_km_per_s": 1.9, "lifetime_ps": 140, "percent_of_heat": 2.7}, {"branch": 2, "at": "q = (1/9, 0, 0)", "equivalent_wavevectors": 2, "frequency_cm-1": 9, "speed_km_per_s": 1.5, "lifetime_ps": 180, "percent_of_heat": 2.5}, {"branch": 2, "at": "q = (1/9, 1/15, 1/3)", "equivalent_wavevectors": 8, "frequency_cm-1": 18, "speed_km_per_s": 1.5, "lifetime_ps": 46, "percent_of_heat": 2.1}, {"branch": 1, "at": "q = (1/9, 1/15, 0)", "equivalent_wavevectors": 4, "frequency_cm-1": 13, "speed_km_per_s": 1.7, "lifetime_ps": 67, "percent_of_heat": 1.9}], "heat_capacity_weighted_anharmonic_linewidth_percent_of_frequency": 4.6, "cubic_forces_at_classical_thermal_displacements_percent_of_harmonic": 23, "four_phonon_percent_of_heat_carrying_phonons_scattering": 17, "tunnelling_percent_of_conductivity": 6}, "ground_state": {"method": "r²SCAN+rVV10", "program": "dft", "energy_above_hull_meV_per_atom": 26, "magnetic_order": "none"}, "notes_on_the_results": {"notes": ["The conductivity would be 21% higher without four-phonon scattering, and 1% lower in the relaxation-time approximation.", "Our own correction for the longest sound waves, which phono3py's mesh samples poorly, gives 13% of the conductivity.", "Tunnelling isn't calculated again for the mean values without four-phonon scattering, with one isotope of each element and in grains, but is held at 0.10 W/(m K).", "By the fitted force constants, the lowest optical mode at Γ is 20 cm⁻¹, moving the atoms mostly along b, with 76% of its kinetic energy on Bi and 21% on Se (17% on Se2); and the lowest mode of the waves that double the cell, at q = (0, 0, 1/2), is 15 cm⁻¹, moving the atoms mostly along a, with 50% of its kinetic energy on Bi, 36% on Se (18% on Se1 and 18% on Se2) and 14% on Cu. Under 40 cm⁻¹ the fit can be off by tens of cm⁻¹, and can hide a weak instability.", "At 300 K its phonons are strongly damped. Heat then also shifts their frequencies, which is left out, and can change the value by a third or more.", "A separate calculation of its harmonic spectrum, by frozen waves, found no imaginary mode at its own wavevectors.", "The remaining notes are on the crystal's structure and ground state.", "Learned potentials relaxed some other structures of this formula and put them higher, and DFT didn't calculate them, so one may still be lower."]}, "run_times": {"this_property": ["Drawing of randomly displaced supercells: 2 s on 4 vCPUs (Intel Xeon).", "r²SCAN+rVV10 single point, 90 runs: from 15 s (48 atoms, 4 k-points) to 3.2 min (80 atoms, 16 k-points) on 16 vCPUs (AMD EPYC), summing to 59 min.", "r²SCAN DFPT permittivity and Born charges with their ground state (16 atoms, 100 k-points, 504-point k-mesh for the density and further k-points of its own for the field's response): 7.6 min on 16 vCPUs (AMD EPYC).", "phono3py and FourPhonon, phonon Boltzmann transport with three-phonon scattering and randomly sampled four-phonon processes, after a fit of force constants to given forces (16 atoms, 405 three-phonon q-points): 2.6 min on 16 vCPUs (Intel Xeon).", "Together these used 19 vCPU-hours."]}}